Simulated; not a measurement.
{"formula": "BaNdCuO2(BO3)", "space_group": "P4bm", "property": "electronic permittivity and Born charges", "method": {"name": "HSE06 perturbation theory, with the ions held, on the structure from r²SCAN, in its magnetic order", "program": "our DFT code", "known_error": "In our tests of HSE06 on 15 magnetic insulators, beside four in which it gave no value or didn't finish, the electronic permittivity was typically 6% from the measured one, and no crystal's mean error was much over 10%, except in two compounds of Eu, whose values were 20 and 51% too high, but no tested crystal had 4f in the core."}, "notes": ["The indices and the reflectance, at normal incidence, hold well below the gap and above the vibrations, and the polarisability is by Clausius and Mossotti's relation. A single permittivity is a mean over directions, and the single index and the reflectance follow from the mean electronic permittivity. The principal indices are listed lowest first, and the birefringence is their spread.", "Tensors have x along a and y in the plane of a and b, and a Born tensor is that of the atom at its site's listed position, with a row for each direction of the field. An element's sites are numbered in the structure's order.", "The structure's stability wasn't tested in HSE06.", "The remaining notes are on the crystal's structure and ground state.", "Nd is calculated as trivalent, with its 4f electrons held in the core, so their moment and levels are left out. Its PAW file is pslibrary's, regenerated with an added f projector that was set by agreement with VASP.", "r²SCAN can choose the wrong magnetic order, or give one to a crystal that really has none."], "caution": "Some of these results are doubtful; see the notes after them.", "values": {"electronic_permittivity": 4.03, "refractive_index": 2.01, "principal_refractive_indices": [1.915, 2.054, 2.054], "birefringence": 0.139, "reflectance_below_the_gap": 0.112, "electronic_polarisability_Å3_per_formula_unit": 13.7, "electronic_permittivity_tensor": [[4.22, 0, 0], [0, 4.22, 0], [0, 0, 3.67]], "born_charges_e": [{"site": "Ba", "mean": 2.82, "tensor": [[2.79, -0.02, 0], [0.02, 2.79, 0], [0, 0, 2.87]]}, {"site": "Nd", "mean": 3.92, "tensor": [[3.98, 0.02, 0], [-0.02, 3.98, 0], [0, 0, 3.8]]}, {"site": "Cu", "mean": 2.02, "tensor": [[2.44, -0.02, 0], [-0.02, 2.44, 0], [0, 0, 1.17]]}, {"site": "B", "mean": 2.27, "tensor": [[1.89, -1.03, 0], [-1.03, 1.89, 0], [0, 0, 3.04]]}, {"site": "O1", "mean": -2.18, "tensor": [[-1.8, 0.08, 0], [0.08, -1.8, 0], [0, 0, -2.94]]}, {"site": "O2", "mean": -2.15, "tensor": [[-2.14, -0.16, 0.43], [-0.16, -2.14, 0.43], [0.44, 0.44, -2.15]]}, {"site": "O3", "mean": -2.28, "tensor": [[-2.51, -0.28, -0.02], [-0.28, -2.51, -0.02], [0.01, 0.01, -1.82]]}]}, "structure": {"cell": {"a": 5.519, "c": 7.502}, "sites": [["Ba", "2a", 0, 0, 0], ["Nd", "2a", 0, 0, 0.4936], ["Cu", "2b", 0.5, 0, 0.2706], ["B", "2b", 0.5, 0, 0.7592], ["O", "2b", 0.5, 0, 0.9438], ["O", "4c", 0.1553, 0.6553, 0.6711], ["O", "4c", 0.2524, 0.7524, 0.287]], "relaxed_in": "r²SCAN", "starting_structure": "a calculated one from the Materials Project"}, "ground_state": {"method": "r²SCAN", "program": "our DFT code", "energy_above_hull_meV_per_atom": 0, "magnetic_order_without_4f_moments": "antiferromagnetic"}, "notes_on_the_results": {"notes": ["Where the gap without exact exchange is narrow or closed, as it is here, HSE06's electronic permittivity can be far off.", "The remaining notes are on the crystal's structure and ground state.", "Without a U, the gap in r²SCAN of a compound with moments on an open d shell can be several times too narrow."]}, "run_times": {"this_property": ["Our DFT code, HSE06 single point (18 atoms, 36 k-points, spin-polarised): 4.3 min on 16 vCPUs (AMD EPYC).", "Our DFT code, HSE06 DFPT permittivity and Born charges with their ground state (18 atoms, 36 k-points, spin-polarised): 16 min on 32 vCPUs (AMD EPYC).", "Together these used 9.6 vCPU-hours."]}}